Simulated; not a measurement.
{"formula": "ZnFeO(BO3)", "space_group": "Pmc2_1", "property": "altermagnetism and spin splitting", "method": {"name": "r²SCAN+U (U = 2.5 eV on Fe)", "program": "dft", "known_error": "Its classing of a given order agreed with a second analysis for all 137 antiferromagnets in our tests, so it is as sure as the calculated order and structure."}, "notes": ["The remaining notes are on the crystal's structure and ground state.", "In our tests on oxides, the gap in r²SCAN with a U missed measured ones by 0.5 eV on average, and was about as often too wide as too narrow.", "r²SCAN+U can choose the wrong magnetic order, or give one to a crystal that really has none."], "values": {"is_altermagnet": false, "largest_spin_moment_within_a_sphere_μB": 3.93, "best_other_order_less_best_altermagnet_meV_per_magnetic_atom": -18}, "structure": {"cell": {"a": 3.133, "b": 9.369, "c": 9.255}, "sites": [["Zn", "2a", 0, 0.0572, 0], ["Zn", "2a", 0, 0.316, 0.484], ["Fe", "2b", 0.5, 0.1767, 0.717], ["Fe", "2b", 0.5, 0.4448, 0.2049], ["B", "2a", 0, 0.3733, 0.9355], ["B", "2b", 0.5, 0.1301, 0.2621], ["O", "2a", 0, 0.1324, 0.6008], ["O", "2a", 0, 0.2437, 0.8686], ["O", "2a", 0, 0.3841, 0.0845], ["O", "2a", 0, 0.4995, 0.8561], ["O", "2b", 0.5, 0.0036, 0.3414], ["O", "2b", 0.5, 0.1272, 0.1164], ["O", "2b", 0.5, 0.2619, 0.3333], ["O", "2b", 0.5, 0.3692, 0.6265]], "relaxed_in": "r²SCAN+U (U = 2.5 eV on Fe)", "starting_structure": "a calculated one from the Alexandria database"}, "ground_state": {"method": "r²SCAN+U", "program": "dft", "energy_above_hull_meV_per_atom": 43, "magnetic_order": "antiferromagnetic"}, "notes_on_the_results": {"notes": ["In the calculated order, spins are opposed in all of the Fe1–Fe1 pairs at 3.13 Å and in all of the Fe2–Fe2 pairs at 3.13 Å. An element's sites are numbered as they come in the structure. The real crystal's pattern can be another.", "It isn't an altermagnet, since a translation takes one spin's atoms to the other's, which makes the two spins' bands the same at every k-point. Of the orders that were searched, the best altermagnet lies 18 meV per Fe higher. That compares the best order of each sort on the structure and k-points of the search's rougher runs, and so leaves out what each gains by relaxing."]}}